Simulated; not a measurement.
{"material": "PdCoO₂ on β-Ga₂O₃(001)", "family": "contacts to zinc oxide and gallium oxide", "design": {"semiconductor": "beta-Ga2O3", "face": "(001)", "contact": "PdCoO2"}, "name": "PdCoO₂ on β-Ga₂O₃(001)", "semiconductor": "beta-Ga2O3", "semiconductor_face": "(001)", "contact": "PdCoO2", "contact_structure": "delafossite", "contact_space_group": "R-3m", "spin": "none, so any magnetic order is left out", "terminating_element": null, "segregated_element": null, "method": "Periodic cells of alternating semiconductor and contact, each with two interfaces and its own orientation of the contact, which takes the strain. The learned potential PET-MAD chose each cell's endings and arrangement. The DFT code then relaxed all but the semiconductor's middle in r²SCAN (PAW, 480 eV). A barrier joins r²SCAN's Fermi level to the bulk's HSE06 band edges through the electrostatic potential in that middle. It and the interface energy are means of the cell's two interfaces. The interface energy is against the bulk semiconductor and the strained contact, whose strain energy is the learned potential's, at the chemical potentials given, which are in the middle of any range that is left free, and against the pure element for any added atoms. That with no reservoir has each cell at the potentials that favour it least, of those that the two crystals allow. A relaxation has settled once its forces are under 0.12 eV/Å and the next step promises under 0.03 eV, or once they are under 0.35 eV/Å and two steps have gained under 0.03 eV.", "check_against_measurements": {"summary": "This method failed its comparison with measurements on such contacts. Against published electron barriers of 28 contacts on ZnO and β-Ga₂O₃, it was 0.57 eV off (root mean square), and 0.28 eV too low on average. The difference between two contacts was 0.75 eV off, which is worse than the 0.25 eV of predicting none, as it makes barriers vary with the metal far more than measured ones do. Compounds and interface energies are unchecked. That comparison came before the search was made to favour stoichiometric faces, and a rerun of most of its cases was still worse than predicting none. The calculated gaps of ZnO and β-Ga₂O₃ are only 2.50 and 4.19 eV, against a measured 3.35 (as quoted in Allen's thesis, University of Canterbury, 2008) and 4.88 (as quoted by Mock et al., Physical Review B 96, 245205, 2017), so hole barriers are probably too low. So these values are this method's, and aren't known to be a real contact's.", "properties": {}}, "notes": ["every interface is clean and at 0 K; the search lets the outer 3 to 4 Å of each crystal mix, which for a reactive metal can take up most or all of the contact, as that may be only 11 Å thick", "the search is short and can miss the lowest arrangement, and the barriers have no image lowering or band bending", "the k-mesh is shifted to leave out the zone's centre, so states at a band's very edge aren't sampled; a negative barrier means that the Fermi level lies in the band, and its size is rough"], "caution": "Some of these results are doubtful; see the notes after them.", "electron_barrier_eV": 1.47, "hole_barrier_eV": 2.71, "hse06_band_gap_eV": 4.19, "interface_energy_J_per_m2": 0.68, "interface_energy_with_no_reservoir_J_per_m2": 2.79, "values_are": "means over the cells", "cells_without_a_result": 0, "barrier_standard_error_eV": 0.33, "barrier_standard_error_is": "from the difference between a cell's two interfaces", "chemical_potentials_against_the_elements_eV": {"Ga": -4.14, "O": -0.72, "Pd": -1.44, "Co": -1.44}, "cells": [{"contact_face": "(0001)", "contact_strains_percent": [2.3, -4.2], "area_angstrom2": 74.5, "formula": "Co33Ga69O164Pd22", "electron_barrier_eV": 1.23, "hole_barrier_eV": 2.95, "interface_energy_J_per_m2": 0.66, "rough_electron_barriers_at_the_semiconductors_upper_and_lower_faces_from_the_field_in_its_middle_eV": [1.88, 0.59], "k_mesh": [4, 4, 1], "largest_force_eV_per_angstrom": 0.074, "relaxation_settled": true, "thickest_mixed_layer_angstrom": 0.0, "contact_atoms": 121, "contact_atoms_over_3.6_angstrom_from_the_semiconductors": 77, "structure_from_the_learned_potential": {"lattice_angstrom": [[4.557, 6.128, 0.0], [-7.596, 6.128, 0.0], [-1.586, -1.485, 39.684]], "species": ["O", "O", "O", "O", "O", "O", "O", "O", "O", "O", "O", "Co", "Co", "Co", "Co", "Co", "Co", "Co", "Co", "Co", "Co", "Co", "O", "O", "O", "O", "O", "O", "O", "O", "O", "O", "O", "Ga", "Ga", "Ga", "Ga", "Ga", "Ga", "O", "O", "O", "O", "O", "O", "O", "O", "O", "O", "Ga", "Ga", "O", "Ga", "Ga", "O", "Ga", "O", "O", "Ga", "Ga", "Ga", "O", "O", "O", "O", "O", "O", "O", "O", "Ga", "Ga", "Ga", "Ga", "O", "O", "O", "O", "Ga", "Ga", "Ga", "Ga", "O", "O", "O", "O", "O", "O", "O", "O", "Ga", "Ga", "Ga", "Ga", "O", "O", "O", "O", "Ga", "Ga", "Ga", "Ga", "O", "O", "O", "O", "O", "O", "O", "O", "Ga", "Ga", "Ga", "Ga", "O", "O", "O", "O", "Ga", "Ga", "Ga", "Ga", "O", "O", "O", "O", "O", "O", "O", "O", "Ga", "Ga", "Ga", "Ga", "O", "O", "O", "O", "Ga", "Ga", "Ga", "Ga", "O", "O", "O", "O", "O", "O", "O", "O", "Ga", "Ga", "Ga", "Ga", "O", "O", "O", "O", "Ga", "Ga", "Ga", "Ga", "O", "O", "O", "O", "O", "O", "O", "O", "Ga", "Ga", "Ga", "Ga", "O", "O", "O", "O", "Ga", "Ga", "Ga", "Ga", "O", "O", "O", "O", "O", "O", "O", "O", "Ga", "Ga", "O", "Ga", "O", "O", "O", "Ga", "Ga", "Ga", "Ga", "O", "O", "O", "O", "O", "O", "O", "O", "O", "O", "O", "Co", "Co", "Co", "Co", "Co", "Co", "Co", "Co", "Co", "Co", "Co", "O", "O", "O", "O", "O", "O", "O", "O", "O", "O", "O", "Pd", "Pd", "Pd", "Pd", "Pd", "Pd", "Pd", "Pd", "Pd", "Pd", "Pd", "O", "O", "O", "O", "O", "O", "O", "O", "O", "O", "O", "Co", "Co", "Co", "Co", "Co", "Co", "Co", "Co", "Co", "Co", "Co", "O", "O", "O", "O", "O", "O", "O", "O", "O", "O", "O", "Pd", "Pd", "Pd", "Pd", "Pd", "Pd", "Pd", "Pd", "Pd", "Pd", "Pd"], "cartesian_positions_angstrom": [[0.96, 7.928, -16.09], [-1.577, 9.036, -16.086], [-1.234, 3.487, -16.072], [3.452, 6.812, -16.055], [1.254, 2.366, -16.054], [-1.4, 6.222, -16.063], [-6.248, 5.69, -16.056], [1.103, 5.19, -16.052], [-3.73, 4.59, -16.065], [-3.9, 7.346, -16.05], [-4.043, 10.18, -16.027], [-1.982, 2.023, -15.154], [0.042, 9.27, -15.144], [-2.298, 7.56, -15.136], [0.401, 3.722, -15.109], [0.514, 0.91, -15.105], [0.203, 6.502, -15.104], [-2.135, 4.784, -15.088], [-2.425, 10.367, -15.084], [2.678, 5.364, -15.068], [-4.667, 5.895, -15.076], [-4.763, 8.689, -15.054], [-2.912, 3.312, -14.158], [1.972, 3.92, -14.146], [-0.315, 2.266, -14.133], [-5.397, 4.424, -14.139], [-0.724, 7.828, -14.117], [-5.523, 7.246, -14.107], [-3.071, 8.879, -14.08], [-0.463, 5.072, -14.049], [-3.075, 6.063, -14.047], [1.74, 6.798, -14.014], [-3.338, 11.711, -14.004], [1.459, 8.238, -12.692], [-1.741, 8.635, -12.576], [0.206, 2.046, -12.346], [-0.153, 5.088, -12.191], [-3.185, 5.759, -12.192], [-3.427, 11.559, -12.12], [-0.004, 9.014, -11.937], [-1.565, 2.007, -11.772], [0.951, 3.648, -11.747], [-1.85, 4.533, -11.68], [-2.696, 9.967, -11.634], [-2.331, 7.21, -11.487], [-6.8, 6.703, -11.409], [-4.408, 5.396, -10.894], [0.196, 6.312, -10.861], [3.032, 5.729, -10.644], [-1.604, 3.313, -10.203], [0.018, 9.653, -10.15], [-4.606, 8.378, -10.001], [1.48, 3.305, -9.975], [-3.039, 9.356, -9.928], [1.458, 8.521, -9.692], [-1.34, 6.685, -9.638], [-0.081, 2.379, -9.644], [-1.417, 8.585, -9.58], [1.583, 6.565, -9.557], [-0.104, 0.456, -9.522], [-4.567, 6.527, -9.382], [-1.536, 4.789, -8.948], [-3.0, 10.806, -8.768], [1.499, 4.672, -8.772], [-4.581, 4.65, -8.61], [-3.027, 6.785, -8.251], [-6.116, 6.764, -8.244], [0.041, 6.731, -8.15], [3.02, 6.727, -8.129], [-3.031, 4.843, -7.411], [-0.013, 4.865, -7.426], [3.037, 4.846, -7.38], [-1.514, 10.921, -7.347], [-4.553, 9.022, -7.193], [-3.026, 2.952, -7.034], [-0.01, 2.954, -7.054], [-1.53, 9.04, -6.966], [0.016, 8.057, -6.811], [-6.093, 8.068, -6.814], [-3.041, 8.024, -6.793], [-1.522, 1.941, -6.791], [-3.039, 11.372, -6.256], [-4.554, 5.311, -6.228], [1.521, 5.212, -6.26], [-1.527, 5.247, -6.283], [0.006, 7.587, -5.034], [-1.514, 1.459, -5.029], [-3.05, 7.587, -5.028], [-6.076, 7.612, -5.049], [-3.038, 10.878, -4.484], [-4.557, 4.751, -4.484], [1.519, 4.751, -4.484], [-1.519, 4.751, -4.484], [0.0, 3.757, -4.196], [-4.557, 9.885, -4.196], [-3.038, 3.757, -4.196], [-1.519, 9.885, -4.196], [0.0, 1.848, -3.866], [-4.557, 7.976, -3.866], [1.519, 7.976, -3.866], [-1.519, 7.976, -3.866], [-3.038, 12.213, -3.178], [-4.557, 6.085, -3.178], [1.519, 6.085, -3.178], [-1.519, 6.085, -3.178], [0.0, 8.141, -2.462], [-1.519, 2.013, -2.462], [-3.038, 8.141, -2.462], [-6.076, 8.141, -2.462], [0.0, 6.251, -1.775], [3.038, 6.251, -1.775], [-3.038, 6.251, -1.775], [-6.076, 6.251, -1.775], [0.0, 4.341, -1.445], [3.038, 4.341, -1.445], [-3.038, 4.341, -1.445], [-1.519, 10.469, -1.445], [0.0, 9.476, -1.156], [-1.519, 3.348, -1.156], [-3.038, 9.476, -1.156], [1.519, 3.348, -1.156], [0.0, 0.476, -0.616], [-4.557, 6.604, -0.616], [1.519, 6.604, -0.616], [-1.519, 6.604, -0.616], [0.0, 9.008, 0.616], [-1.519, 2.88, 0.616], [-3.038, 9.008, 0.616], [1.519, 2.88, 0.616], [0.0, 0.008, 1.156], [-4.557, 6.136, 1.156], [1.519, 6.136, 1.156], [-1.519, 6.136, 1.156], [0.0, 5.143, 1.445], [3.038, 5.143, 1.445], [-3.038, 5.143, 1.445], [-6.076, 5.143, 1.445], [0.0, 3.233, 1.775], [-4.557, 9.361, 1.775], [-3.038, 3.233, 1.775], [-1.519, 9.361, 1.775], [0.0, 1.343, 2.462], [-4.557, 7.471, 2.462], [1.519, 7.471, 2.462], [-1.519, 7.471, 2.462], [0.0, 9.527, 3.178], [-1.519, 3.399, 3.178], [-3.038, 9.527, 3.178], [1.519, 3.399, 3.178], [0.0, 7.636, 3.866], [-1.519, 1.509, 3.866], [-3.038, 7.636, 3.866], [-6.076, 7.636, 3.866], [0.0, 5.727, 4.196], [3.038, 5.727, 4.196], [-3.038, 5.727, 4.196], [-6.076, 5.727, 4.196], [-4.557, 4.734, 4.484], [-1.519, 4.734, 4.484], [-3.038, 10.861, 4.484], [1.519, 4.734, 4.484], [-0.005, 1.899, 5.016], [-4.557, 8.016, 5.033], [1.523, 7.975, 5.046], [-1.518, 8.018, 5.016], [-4.561, 4.214, 6.222], [-1.542, 4.257, 6.262], [-3.012, 10.446, 6.285], [1.521, 4.268, 6.294], [-0.026, 1.379, 6.756], [-4.52, 7.453, 6.774], [-1.507, 7.552, 6.789], [1.505, 7.528, 6.839], [-2.992, 6.485, 7.009], [-0.012, 6.492, 7.026], [-6.093, 6.542, 7.061], [3.033, 6.498, 7.089], [-0.056, 4.617, 7.367], [3.074, 4.612, 7.394], [-3.109, 4.583, 7.424], [-1.435, 10.727, 7.434], [-2.961, 2.77, 8.058], [-1.581, 8.896, 8.047], [-0.003, 2.754, 8.074], [-4.482, 8.847, 8.084], [-4.554, 4.947, 8.719], [-1.502, 4.686, 8.978], [1.635, 4.654, 9.004], [-3.047, 10.837, 9.006], [1.544, 2.788, 9.13], [-2.772, 8.989, 9.474], [0.113, 6.991, 9.587], [-1.846, 2.893, 9.547], [3.062, 7.186, 9.635], [-3.015, 7.155, 9.621], [-6.043, 7.171, 9.669], [-1.437, 6.245, 9.986], [0.019, 0.121, 10.039], [-4.51, 6.122, 10.11], [1.524, 6.104, 10.22], [-2.084, 3.315, 11.57], [-2.392, 9.0, 11.571], [-4.531, 4.675, 11.621], [0.326, 5.102, 11.758], [0.376, 2.256, 11.755], [-2.545, 11.765, 11.748], [2.709, 3.938, 11.763], [-2.103, 6.148, 11.759], [-4.66, 7.242, 11.773], [2.499, 6.609, 11.873], [0.136, 7.848, 11.852], [-0.76, 9.217, 12.639], [-0.483, 3.58, 12.686], [-2.934, 4.715, 12.66], [-3.269, 10.269, 12.689], [-3.066, 7.511, 12.684], [-5.606, 8.593, 12.71], [1.704, 8.053, 12.75], [-5.439, 5.849, 12.762], [-0.364, 0.819, 12.79], [-0.567, 6.407, 12.804], [1.857, 5.207, 12.855], [-3.725, 3.312, 13.632], [-3.97, 8.813, 13.655], [-1.65, 10.516, 13.656], [-1.48, 7.791, 13.666], [-3.793, 6.042, 13.671], [-1.234, 2.169, 13.699], [-1.356, 4.903, 13.69], [1.084, 3.743, 13.72], [-6.351, 7.153, 13.718], [3.489, 5.443, 13.753], [1.007, 6.616, 13.785], [-1.356, 4.912, 15.685], [-1.483, 7.743, 15.671], [-3.978, 8.814, 15.671], [1.11, 3.773, 15.712], [-3.711, 3.275, 15.658], [-1.635, 10.499, 15.665], [3.48, 5.457, 15.728], [0.996, 6.602, 15.744], [-3.821, 6.043, 15.675], [-6.336, 7.14, 15.706], [-1.225, 2.14, 15.699], [-1.351, 4.916, 17.686], [-1.492, 7.703, 17.672], [-3.986, 8.816, 17.679], [1.129, 3.797, 17.708], [-3.703, 3.246, 17.669], [-1.634, 10.491, 17.675], [3.474, 5.469, 17.715], [0.994, 6.582, 17.719], [-3.843, 6.035, 17.674], [-6.331, 7.14, 17.7], [-1.219, 2.122, 17.699], [-2.102, 3.462, 18.652], [-2.239, 6.25, 18.644], [-4.724, 7.361, 18.656], [0.384, 2.343, 18.672], [0.107, 7.923, 18.653], [-2.377, 9.034, 18.644], [2.733, 4.013, 18.671], [0.246, 5.13, 18.669], [-4.586, 4.578, 18.644], [-2.512, 11.814, 18.667], [2.595, 6.801, 18.677], [1.71, 8.142, 19.627], [-2.982, 4.799, 19.616], [-5.459, 5.906, 19.628], [-0.354, 0.89, 19.642], [-0.638, 6.472, 19.619], [-3.116, 7.582, 19.614], [-5.604, 8.686, 19.642], [-0.502, 3.677, 19.633], [-0.774, 9.257, 19.617], [-3.253, 10.358, 19.631], [1.852, 5.346, 19.642], [-0.633, 6.456, 21.605], [-0.765, 9.24, 21.616], [-3.258, 10.346, 21.627], [1.858, 5.341, 21.634], [-2.984, 4.771, 21.615], [-5.469, 5.888, 21.632], [-0.344, 0.885, 21.632], [1.721, 8.132, 21.618], [-3.135, 7.564, 21.605], [-5.615, 8.69, 21.646], [-0.491, 3.684, 21.626]]}, "structure_relaxed_in_r2scan": {"lattice_angstrom": [[4.557, 6.128, 0.0], [-7.596, 6.128, 0.0], [-1.552, -1.523, 39.717]], "species": ["O", "O", "O", "O", "O", "O", "O", "O", "O", "O", "O", "Co", "Co", "Co", "Co", "Co", "Co", "Co", "Co", "Co", "Co", "Co", "O", "O", "O", "O", "O", "O", "O", "O", "O", "O", "O", "Ga", "Ga", "Ga", "Ga", "Ga", "Ga", "O", "O", "O", "O", "O", "O", "O", "O", "O", "O", "Ga", "Ga", "O", "Ga", "Ga", "O", "Ga", "O", "O", "Ga", "Ga", "Ga", "O", "O", "O", "O", "O", "O", "O", "O", "Ga", "Ga", "Ga", "Ga", "O", "O", "O", "O", "Ga", "Ga", "Ga", "Ga", "O", "O", "O", "O", "O", "O", "O", "O", "Ga", "Ga", "Ga", "Ga", "O", "O", "O", "O", "Ga", "Ga", "Ga", "Ga", "O", "O", "O", "O", "O", "O", "O", "O", "Ga", "Ga", "Ga", "Ga", "O", "O", "O", "O", "Ga", "Ga", "Ga", "Ga", "O", "O", "O", "O", "O", "O", "O", "O", "Ga", "Ga", "Ga", "Ga", "O", "O", "O", "O", "Ga", "Ga", "Ga", "Ga", "O", "O", "O", "O", "O", "O", "O", "O", "Ga", "Ga", "Ga", "Ga", "O", "O", "O", "O", "Ga", "Ga", "Ga", "Ga", "O", "O", "O", "O", "O", "O", "O", "O", "Ga", "Ga", "Ga", "Ga", "O", "O", "O", "O", "Ga", "Ga", "Ga", "Ga", "O", "O", "O", "O", "O", "O", "O", "O", "Ga", "Ga", "O", "Ga", "O", "O", "O", "Ga", "Ga", "Ga", "Ga", "O", "O", "O", "O", "O", "O", "O", "O", "O", "O", "O", "Co", "Co", "Co", "Co", "Co", "Co", "Co", "Co", "Co", "Co", "Co", "O", "O", "O", "O", "O", "O", "O", "O", "O", "O", "O", "Pd", "Pd", "Pd", "Pd", "Pd", "Pd", "Pd", "Pd", "Pd", "Pd", "Pd", "O", "O", "O", "O", "O", "O", "O", "O", "O", "O", "O", "Co", "Co", "Co", "Co", "Co", "Co", "Co", "Co", "Co", "Co", "Co", "O", "O", "O", "O", "O", "O", "O", "O", "O", "O", "O", "Pd", "Pd", "Pd", "Pd", "Pd", "Pd", "Pd", "Pd", "Pd", "Pd", "Pd"], "cartesian_positions_angstrom": [[0.937, 7.948, -16.098], [-1.594, 9.058, -16.097], [-1.26, 3.508, -16.083], [3.429, 6.827, -16.065], [1.235, 2.387, -16.074], [-1.42, 6.241, -16.071], [-6.264, 5.707, -16.062], [1.09, 5.209, -16.064], [-3.754, 4.614, -16.066], [-3.926, 7.363, -16.05], [-4.059, 10.191, -16.035], [-2.005, 2.041, -15.161], [0.023, 9.287, -15.147], [-2.315, 7.582, -15.142], [0.384, 3.74, -15.124], [0.493, 0.929, -15.123], [0.187, 6.518, -15.112], [-2.156, 4.8, -15.091], [-2.44, 10.381, -15.088], [2.66, 5.376, -15.072], [-4.691, 5.911, -15.069], [-4.788, 8.709, -15.06], [-2.932, 3.323, -14.149], [1.944, 3.937, -14.138], [-0.332, 2.283, -14.144], [-5.418, 4.425, -14.125], [-0.748, 7.849, -14.12], [-5.566, 7.28, -14.083], [-3.082, 8.895, -14.066], [-0.478, 5.084, -14.047], [-3.086, 6.084, -14.038], [1.72, 6.819, -14.005], [-3.353, 11.724, -13.993], [1.493, 8.252, -12.682], [-1.737, 8.658, -12.591], [0.283, 2.029, -12.396], [-0.139, 5.079, -12.202], [-3.177, 5.77, -12.195], [-3.42, 11.562, -12.118], [0.006, 8.987, -11.921], [-1.507, 2.034, -11.79], [0.949, 3.642, -11.725], [-1.84, 4.553, -11.665], [-2.68, 9.977, -11.618], [-2.323, 7.219, -11.477], [-6.79, 6.698, -11.383], [-4.389, 5.391, -10.89], [0.201, 6.281, -10.841], [3.039, 5.757, -10.638], [-1.576, 3.3, -10.226], [0.033, 9.64, -10.149], [-4.598, 8.376, -9.982], [1.484, 3.297, -9.972], [-3.022, 9.342, -9.929], [1.484, 8.516, -9.699], [-1.33, 6.681, -9.672], [-0.072, 2.379, -9.603], [-1.403, 8.578, -9.558], [1.59, 6.565, -9.56], [-0.098, 0.461, -9.528], [-4.562, 6.522, -9.393], [-1.528, 4.786, -8.939], [-2.998, 10.796, -8.763], [1.51, 4.664, -8.762], [-4.578, 4.64, -8.608], [-3.032, 6.78, -8.241], [-6.104, 6.761, -8.233], [0.047, 6.737, -8.149], [3.024, 6.73, -8.121], [-3.025, 4.851, -7.424], [-0.012, 4.875, -7.44], [3.038, 4.853, -7.388], [-1.514, 10.929, -7.356], [-4.55, 9.032, -7.167], [-3.026, 2.961, -7.029], [-0.008, 2.967, -7.03], [-1.53, 9.049, -6.953], [0.015, 8.066, -6.82], [-6.092, 8.076, -6.819], [-3.038, 8.027, -6.799], [-1.52, 1.952, -6.797], [-3.038, 11.366, -6.252], [-4.553, 5.304, -6.225], [1.522, 5.21, -6.256], [-1.525, 5.241, -6.28], [0.006, 7.604, -5.034], [-1.515, 1.475, -5.028], [-3.049, 7.601, -5.026], [-6.076, 7.626, -5.047], [-3.038, 10.878, -4.484], [-4.557, 4.751, -4.484], [1.519, 4.751, -4.484], [-1.519, 4.751, -4.484], [0.0, 3.757, -4.196], [-4.557, 9.885, -4.196], [-3.038, 3.757, -4.196], [-1.519, 9.885, -4.196], [0.0, 1.848, -3.866], [-4.557, 7.976, -3.866], [1.519, 7.976, -3.866], [-1.519, 7.976, -3.866], [-3.038, 12.213, -3.178], [-4.557, 6.085, -3.178], [1.519, 6.085, -3.178], [-1.519, 6.085, -3.178], [0.0, 8.141, -2.462], [-1.519, 2.013, -2.462], [-3.038, 8.141, -2.462], [-6.076, 8.141, -2.462], [0.0, 6.251, -1.775], [3.038, 6.251, -1.775], [-3.038, 6.251, -1.775], [-6.076, 6.251, -1.775], [0.0, 4.341, -1.445], [3.038, 4.341, -1.445], [-3.038, 4.341, -1.445], [-1.519, 10.469, -1.445], [0.0, 9.476, -1.156], [-1.519, 3.348, -1.156], [-3.038, 9.476, -1.156], [1.519, 3.348, -1.156], [0.0, 0.476, -0.616], [-4.557, 6.604, -0.616], [1.519, 6.604, -0.616], [-1.519, 6.604, -0.616], [0.0, 9.008, 0.616], [-1.519, 2.88, 0.616], [-3.038, 9.008, 0.616], [1.519, 2.88, 0.616], [0.0, 0.008, 1.156], [-4.557, 6.136, 1.156], [1.519, 6.136, 1.156], [-1.519, 6.136, 1.156], [0.0, 5.143, 1.445], [3.038, 5.143, 1.445], [-3.038, 5.143, 1.445], [-6.076, 5.143, 1.445], [0.0, 3.233, 1.775], [-4.557, 9.361, 1.775], [-3.038, 3.233, 1.775], [-1.519, 9.361, 1.775], [0.0, 1.343, 2.462], [-4.557, 7.471, 2.462], [1.519, 7.471, 2.462], [-1.519, 7.471, 2.462], [0.0, 9.527, 3.178], [-1.519, 3.399, 3.178], [-3.038, 9.527, 3.178], [1.519, 3.399, 3.178], [0.0, 7.636, 3.866], [-1.519, 1.509, 3.866], [-3.038, 7.636, 3.866], [-6.076, 7.636, 3.866], [0.0, 5.727, 4.196], [3.038, 5.727, 4.196], [-3.038, 5.727, 4.196], [-6.076, 5.727, 4.196], [-4.557, 4.734, 4.484], [-1.519, 4.734, 4.484], [-3.038, 10.861, 4.484], [1.519, 4.734, 4.484], [-0.005, 1.881, 5.007], [-4.557, 7.997, 5.025], [1.524, 7.962, 5.037], [-1.52, 8.005, 5.007], [-4.562, 4.205, 6.214], [-1.542, 4.251, 6.252], [-3.017, 10.442, 6.274], [1.526, 4.268, 6.279], [-0.027, 1.373, 6.76], [-4.523, 7.447, 6.783], [-1.507, 7.546, 6.792], [1.501, 7.514, 6.844], [-2.993, 6.477, 6.99], [-0.016, 6.476, 6.982], [-6.095, 6.526, 7.031], [3.033, 6.487, 7.067], [-0.054, 4.606, 7.368], [3.073, 4.6, 7.402], [-3.108, 4.574, 7.426], [-1.437, 10.72, 7.434], [-2.977, 2.761, 8.051], [-1.584, 8.894, 8.04], [0.015, 2.753, 8.05], [-4.496, 8.842, 8.077], [-4.555, 4.954, 8.704], [-1.53, 4.675, 8.966], [1.628, 4.657, 8.989], [-3.043, 10.84, 8.993], [1.537, 2.792, 9.141], [-2.755, 8.995, 9.484], [0.096, 6.962, 9.518], [-1.901, 2.897, 9.569], [3.042, 7.197, 9.617], [-3.022, 7.164, 9.599], [-6.054, 7.169, 9.656], [-1.45, 6.245, 9.967], [-0.0, 0.132, 10.024], [-4.516, 6.136, 10.096], [1.502, 6.114, 10.212], [-2.091, 3.315, 11.561], [-2.396, 9.0, 11.563], [-4.532, 4.678, 11.612], [0.328, 5.112, 11.748], [0.384, 2.264, 11.737], [-2.548, 11.768, 11.732], [2.706, 3.941, 11.752], [-2.109, 6.156, 11.746], [-4.659, 7.249, 11.76], [2.5, 6.609, 11.854], [0.143, 7.85, 11.823], [-0.754, 9.213, 12.64], [-0.478, 3.582, 12.684], [-2.938, 4.719, 12.658], [-3.272, 10.272, 12.687], [-3.069, 7.516, 12.682], [-5.605, 8.6, 12.712], [1.702, 8.054, 12.75], [-5.437, 5.853, 12.75], [-0.36, 0.823, 12.778], [-0.57, 6.412, 12.793], [1.858, 5.216, 12.849], [-3.727, 3.31, 13.635], [-3.971, 8.813, 13.659], [-1.648, 10.518, 13.648], [-1.481, 7.788, 13.663], [-3.794, 6.044, 13.67], [-1.228, 2.167, 13.693], [-1.359, 4.898, 13.683], [1.083, 3.747, 13.718], [-6.349, 7.154, 13.709], [3.49, 5.447, 13.747], [1.0, 6.619, 13.777], [-1.358, 4.909, 15.679], [-1.484, 7.742, 15.669], [-3.977, 8.814, 15.672], [1.11, 3.774, 15.708], [-3.708, 3.274, 15.658], [-1.634, 10.5, 15.661], [3.481, 5.458, 15.721], [0.993, 6.602, 15.736], [-3.822, 6.041, 15.673], [-6.338, 7.142, 15.7], [-1.22, 2.14, 15.693], [-1.35, 4.913, 17.686], [-1.49, 7.7, 17.676], [-3.983, 8.811, 17.684], [1.132, 3.795, 17.708], [-3.7, 3.243, 17.673], [-1.632, 10.487, 17.677], [3.477, 5.466, 17.714], [0.996, 6.58, 17.718], [-3.841, 6.03, 17.678], [-6.328, 7.137, 17.701], [-1.216, 2.121, 17.698], [-2.098, 3.457, 18.658], [-2.235, 6.244, 18.651], [-4.721, 7.354, 18.664], [0.389, 2.338, 18.675], [0.11, 7.917, 18.66], [-2.373, 9.028, 18.653], [2.737, 4.008, 18.676], [0.25, 5.126, 18.674], [-4.583, 4.572, 18.652], [-2.508, 11.808, 18.672], [2.599, 6.796, 18.68], [1.714, 8.134, 19.636], [-2.98, 4.789, 19.628], [-5.458, 5.896, 19.642], [-0.351, 0.882, 19.646], [-0.636, 6.462, 19.63], [-3.114, 7.572, 19.625], [-5.601, 8.678, 19.652], [-0.498, 3.668, 19.642], [-0.771, 9.247, 19.629], [-3.25, 10.349, 19.642], [1.856, 5.338, 19.651], [-0.625, 6.442, 21.622], [-0.759, 9.229, 21.636], [-3.25, 10.332, 21.645], [1.864, 5.328, 21.648], [-2.976, 4.755, 21.631], [-5.465, 5.872, 21.651], [-0.336, 0.874, 21.642], [1.725, 8.12, 21.632], [-3.129, 7.549, 21.623], [-5.606, 8.676, 21.662], [-0.481, 3.673, 21.64]]}}, {"contact_face": "(0001)", "contact_strains_percent": [2.3, -4.2], "area_angstrom2": 74.5, "formula": "Co33Ga70O166Pd22", "electron_barrier_eV": 1.71, "hole_barrier_eV": 2.48, "interface_energy_J_per_m2": 0.71, "rough_electron_barriers_at_the_semiconductors_upper_and_lower_faces_from_the_field_in_its_middle_eV": [1.8, 1.62], "k_mesh": [4, 4, 1], "largest_force_eV_per_angstrom": 0.08, "relaxation_settled": true, "thickest_mixed_layer_angstrom": 0.0, "contact_atoms": 121, "contact_atoms_over_3.6_angstrom_from_the_semiconductors": 78, "structure_from_the_learned_potential": {"lattice_angstrom": [[4.557, 6.128, 0.0], [-7.596, 6.128, 0.0], [3.234, 1.765, 40.169]], "species": ["O", "O", "O", "O", "O", "O", "O", "O", "O", "O", "O", "Co", "Co", "Co", "Co", "Co", "Co", "Co", "Co", "Co", "Co", "Co", "O", "O", "O", "O", "O", "O", "O", "O", "O", "O", "O", "Ga", "Ga", "Ga", "O", "Ga", "Ga", "Ga", "O", "O", "O", "Ga", "O", "O", "O", "O", "O", "O", "O", "O", "Ga", "Ga", "Ga", "Ga", "O", "O", "O", "O", "Ga", "Ga", "Ga", "Ga", "O", "O", "O", "O", "O", "O", "O", "O", "Ga", "Ga", "Ga", "Ga", "O", "O", "O", "O", "Ga", "Ga", "Ga", "Ga", "O", "O", "O", "O", "O", "O", "O", "O", "Ga", "Ga", "Ga", "Ga", "O", "O", "O", "O", "Ga", "Ga", "Ga", "Ga", "O", "O", "O", "O", "O", "O", "O", "O", "Ga", "Ga", "Ga", "Ga", "O", "O", "O", "O", "Ga", "Ga", "Ga", "Ga", "O", "O", "O", "O", "O", "O", "O", "O", "Ga", "Ga", "Ga", "Ga", "O", "O", "O", "O", "Ga", "Ga", "Ga", "Ga", "O", "O", "O", "O", "O", "O", "O", "O", "Ga", "Ga", "Ga", "Ga", "O", "O", "O", "O", "Ga", "Ga", "Ga", "Ga", "O", "O", "O", "O", "O", "O", "O", "O", "Ga", "Ga", "Ga", "Ga", "O", "O", "O", "O", "Ga", "Ga", "Ga", "Ga", "O", "O", "O", "O", "O", "O", "O", "O", "Ga", "Ga", "Ga", "O", "O", "O", "O", "Ga", "Ga", "Ga", "Ga", "O", "O", "O", "O", "O", "O", "O", "O", "O", "O", "O", "Co", "Co", "Co", "Co", "Co", "Co", "Co", "Co", "Co", "Co", "Co", "O", "O", "O", "O", "O", "O", "O", "O", "O", "O", "O", "Pd", "Pd", "Pd", "Pd", "Pd", "Pd", "Pd", "Pd", "Pd", "Pd", "Pd", "O", "O", "O", "O", "O", "O", "O", "O", "O", "O", "O", "Co", "Co", "Co", "Co", "Co", "Co", "Co", "Co", "Co", "Co", "Co", "O", "O", "O", "O", "O", "O", "O", "O", "O", "O", "O", "Pd", "Pd", "Pd", "Pd", "Pd", "Pd", "Pd", "Pd", "Pd", "Pd", "Pd"], "cartesian_positions_angstrom": [[-4.018, 4.112, -16.646], [-1.965, 11.35, -16.626], [-4.117, 6.89, -16.602], [1.0, 1.98, -16.566], [-1.796, 8.503, -16.588], [-1.503, 3.061, -16.55], [0.653, 7.429, -16.521], [-4.284, 9.732, -16.509], [3.154, 6.368, -16.5], [-1.656, 5.763, -16.492], [0.818, 4.752, -16.418], [-1.054, 10.024, -15.721], [-3.138, 2.806, -15.677], [-5.738, 6.701, -15.651], [-0.61, 1.706, -15.597], [-3.419, 8.332, -15.607], [-3.314, 5.536, -15.606], [1.732, 3.383, -15.537], [-3.506, 11.19, -15.544], [-0.961, 7.213, -15.53], [-0.794, 4.468, -15.481], [1.584, 6.198, -15.455], [-5.005, 8.164, -14.732], [-7.289, 6.494, -14.712], [-4.935, 5.308, -14.724], [2.365, 7.735, -14.642], [-2.573, 9.776, -14.619], [-0.196, 8.732, -14.59], [-2.641, 6.947, -14.602], [0.125, 3.119, -14.539], [-2.474, 4.177, -14.548], [-0.082, 5.923, -14.381], [2.595, 5.038, -14.333], [-1.409, 9.386, -13.087], [-2.895, 2.94, -13.008], [0.172, 2.842, -12.683], [-4.927, 7.019, -12.683], [2.831, 5.933, -12.508], [-0.151, 6.442, -12.489], [-3.229, 6.799, -12.436], [1.476, 7.258, -12.46], [-1.598, 7.636, -12.467], [-0.215, 1.039, -12.451], [-6.34, 6.079, -12.175], [-4.384, 3.701, -12.073], [-1.448, 3.601, -12.012], [-2.579, 10.432, -11.991], [1.401, 3.978, -11.949], [-3.048, 6.169, -10.691], [-0.109, 6.064, -10.681], [3.004, 5.862, -10.622], [-6.078, 6.158, -10.388], [-2.946, 9.683, -10.218], [1.61, 3.433, -10.189], [0.07, 9.492, -10.17], [-1.477, 3.334, -10.12], [-4.429, 8.578, -10.078], [0.072, 2.357, -9.944], [-1.496, 8.561, -9.932], [1.56, 8.43, -9.925], [1.483, 6.502, -9.581], [-1.551, 6.606, -9.533], [-4.515, 6.634, -9.47], [-0.027, 0.468, -9.41], [-1.545, 4.658, -8.833], [-4.496, 4.661, -8.832], [1.49, 4.655, -8.79], [-3.025, 10.811, -8.751], [-0.02, 6.74, -8.158], [-3.029, 6.771, -8.137], [3.034, 6.748, -8.135], [-6.037, 6.765, -8.032], [-0.011, 4.837, -7.424], [-3.038, 4.814, -7.428], [-1.505, 10.982, -7.401], [3.036, 4.84, -7.4], [-4.558, 9.061, -7.131], [-0.013, 2.925, -7.115], [-3.039, 2.904, -7.117], [-1.508, 9.062, -7.107], [-0.003, 8.049, -6.81], [-3.033, 8.089, -6.799], [-1.524, 1.931, -6.789], [-6.078, 8.095, -6.761], [-3.042, 11.353, -6.252], [-4.538, 5.205, -6.265], [1.511, 5.22, -6.264], [-1.525, 5.211, -6.274], [-0.001, 7.6, -5.032], [-1.519, 1.47, -5.023], [-3.04, 7.611, -5.032], [-6.076, 7.612, -5.007], [-3.038, 10.878, -4.484], [-4.557, 4.751, -4.484], [1.519, 4.751, -4.484], [-1.519, 4.751, -4.484], [0.0, 3.757, -4.196], [-4.557, 9.885, -4.196], [-3.038, 3.757, -4.196], [-1.519, 9.885, -4.196], [0.0, 1.848, -3.866], [-4.557, 7.976, -3.866], [1.519, 7.976, -3.866], [-1.519, 7.976, -3.866], [-3.038, 12.213, -3.178], [-4.557, 6.085, -3.178], [1.519, 6.085, -3.178], [-1.519, 6.085, -3.178], [0.0, 8.141, -2.462], [-1.519, 2.013, -2.462], [-3.038, 8.141, -2.462], [-6.076, 8.141, -2.462], [0.0, 6.251, -1.775], [3.038, 6.251, -1.775], [-3.038, 6.251, -1.775], [-6.076, 6.251, -1.775], [0.0, 4.341, -1.445], [3.038, 4.341, -1.445], [-3.038, 4.341, -1.445], [-1.519, 10.469, -1.445], [0.0, 9.476, -1.156], [-1.519, 3.348, -1.156], [-3.038, 9.476, -1.156], [1.519, 3.348, -1.156], [0.0, 0.476, -0.616], [-4.557, 6.604, -0.616], [1.519, 6.604, -0.616], [-1.519, 6.604, -0.616], [0.0, 9.008, 0.616], [-1.519, 2.88, 0.616], [-3.038, 9.008, 0.616], [1.519, 2.88, 0.616], [0.0, 0.008, 1.156], [-4.557, 6.136, 1.156], [1.519, 6.136, 1.156], [-1.519, 6.136, 1.156], [0.0, 5.143, 1.445], [3.038, 5.143, 1.445], [-3.038, 5.143, 1.445], [-6.076, 5.143, 1.445], [0.0, 3.233, 1.775], [-4.557, 9.361, 1.775], [-3.038, 3.233, 1.775], [-1.519, 9.361, 1.775], [0.0, 1.343, 2.462], [-4.557, 7.471, 2.462], [1.519, 7.471, 2.462], [-1.519, 7.471, 2.462], [0.0, 9.527, 3.178], [-1.519, 3.399, 3.178], [-3.038, 9.527, 3.178], [1.519, 3.399, 3.178], [0.0, 7.636, 3.866], [-1.519, 1.509, 3.866], [-3.038, 7.636, 3.866], [-6.076, 7.636, 3.866], [0.0, 5.727, 4.196], [3.038, 5.727, 4.196], [-3.038, 5.727, 4.196], [-6.076, 5.727, 4.196], [-4.557, 4.734, 4.484], [-1.519, 4.734, 4.484], [-3.038, 10.861, 4.484], [1.519, 4.734, 4.484], [0.004, 1.848, 5.045], [-4.563, 8.029, 5.016], [1.521, 8.017, 5.019], [-1.518, 8.016, 5.031], [-4.528, 4.313, 6.282], [-1.522, 4.22, 6.226], [-3.041, 10.393, 6.293], [1.496, 4.26, 6.263], [-4.584, 7.508, 6.755], [-1.482, 7.455, 6.774], [1.532, 7.553, 6.792], [-0.012, 1.4, 6.837], [3.028, 6.495, 7.03], [0.046, 6.488, 7.019], [-3.056, 6.541, 7.056], [-6.08, 6.494, 7.085], [2.982, 4.622, 7.367], [-1.482, 10.732, 7.387], [-0.071, 4.586, 7.431], [-2.956, 4.6, 7.436], [0.074, 2.769, 8.058], [-1.45, 8.849, 8.077], [-3.094, 2.768, 8.05], [-4.575, 8.881, 8.082], [-1.518, 4.948, 8.73], [1.527, 4.692, 8.973], [-2.931, 10.784, 8.999], [-4.561, 4.704, 9.0], [-3.013, 8.92, 9.127], [0.296, 8.993, 9.494], [1.214, 2.891, 9.526], [3.131, 6.987, 9.602], [-6.069, 7.177, 9.627], [0.008, 7.167, 9.639], [-3.014, 7.172, 9.651], [1.58, 6.241, 9.995], [-4.55, 6.251, 10.014], [-1.491, 6.129, 10.117], [-3.047, 12.225, 10.224], [0.984, 3.33, 11.565], [0.695, 9.014, 11.57], [-1.506, 4.646, 11.64], [3.386, 5.106, 11.752], [-1.809, 10.066, 11.738], [-4.093, 5.675, 11.731], [-4.164, 8.402, 11.748], [0.915, 6.151, 11.774], [-1.653, 7.229, 11.782], [-6.62, 6.63, 11.869], [-1.36, 1.709, 11.868], [-3.119, 4.324, 12.64], [-0.634, 3.192, 12.664], [-0.897, 8.745, 12.673], [-5.764, 8.182, 12.708], [-3.394, 9.84, 12.718], [1.744, 4.822, 12.717], [1.583, 7.673, 12.719], [-3.278, 7.09, 12.74], [-5.656, 5.359, 12.786], [-0.75, 5.962, 12.777], [4.01, 6.526, 12.877], [-2.237, 3.029, 13.635], [-4.693, 4.042, 13.654], [2.586, 3.482, 13.678], [0.148, 4.614, 13.667], [-2.491, 8.518, 13.678], [-2.381, 5.736, 13.68], [-0.021, 7.441, 13.69], [0.222, 1.904, 13.721], [-4.895, 6.865, 13.716], [2.38, 6.303, 13.745], [-2.674, 11.265, 13.765], [0.231, 1.875, 15.713], [-4.888, 6.869, 15.702], [-2.39, 5.743, 15.672], [2.428, 6.308, 15.726], [-2.664, 11.307, 15.737], [-4.722, 4.068, 15.668], [-2.239, 2.984, 15.662], [2.587, 3.512, 15.688], [-2.517, 8.531, 15.677], [-0.034, 7.433, 15.678], [0.118, 4.634, 15.674], [0.236, 1.856, 17.715], [-4.89, 6.877, 17.698], [-2.397, 5.753, 17.663], [2.455, 6.32, 17.716], [-2.667, 11.344, 17.726], [-4.742, 4.085, 17.672], [-2.244, 2.958, 17.672], [2.584, 3.544, 17.695], [-2.535, 8.552, 17.674], [-0.039, 7.424, 17.672], [0.103, 4.643, 17.676], [0.979, 3.317, 18.668], [-4.135, 8.332, 18.656], [-1.651, 7.21, 18.626], [-1.368, 1.643, 18.681], [-6.48, 6.66, 18.693], [-3.998, 5.538, 18.643], [-1.51, 4.422, 18.633], [3.328, 4.99, 18.685], [-1.783, 9.998, 18.657], [0.702, 8.878, 18.639], [0.84, 6.098, 18.653], [1.717, 4.771, 19.634], [-3.381, 9.776, 19.631], [-0.902, 8.656, 19.598], [-0.627, 3.108, 19.634], [-5.73, 8.122, 19.65], [-3.25, 6.992, 19.593], [-0.775, 5.878, 19.582], [4.07, 6.445, 19.68], [-5.589, 5.318, 19.641], [-3.112, 4.205, 19.599], [1.575, 7.554, 19.638], [4.068, 6.475, 21.703], [-5.6, 5.34, 21.65], [-3.12, 4.173, 21.596], [1.729, 4.795, 21.625], [-3.368, 9.827, 21.62], [-0.895, 8.659, 21.588], [1.583, 7.542, 21.649], [-5.746, 8.129, 21.654], [-3.273, 6.991, 21.576], [-0.778, 5.876, 21.56], [-0.641, 3.087, 21.639]]}, "structure_relaxed_in_r2scan": {"lattice_angstrom": [[4.557, 6.128, 0.0], [-7.596, 6.128, 0.0], [3.234, 1.781, 40.195]], "species": ["O", "O", "O", "O", "O", "O", "O", "O", "O", "O", "O", "Co", "Co", "Co", "Co", "Co", "Co", "Co", "Co", "Co", "Co", "Co", "O", "O", "O", "O", "O", "O", "O", "O", "O", "O", "O", "Ga", "Ga", "Ga", "O", "Ga", "Ga", "Ga", "O", "O", "O", "Ga", "O", "O", "O", "O", "O", "O", "O", "O", "Ga", "Ga", "Ga", "Ga", "O", "O", "O", "O", "Ga", "Ga", "Ga", "Ga", "O", "O", "O", "O", "O", "O", "O", "O", "Ga", "Ga", "Ga", "Ga", "O", "O", "O", "O", "Ga", "Ga", "Ga", "Ga", "O", "O", "O", "O", "O", "O", "O", "O", "Ga", "Ga", "Ga", "Ga", "O", "O", "O", "O", "Ga", "Ga", "Ga", "Ga", "O", "O", "O", "O", "O", "O", "O", "O", "Ga", "Ga", "Ga", "Ga", "O", "O", "O", "O", "Ga", "Ga", "Ga", "Ga", "O", "O", "O", "O", "O", "O", "O", "O", "Ga", "Ga", "Ga", "Ga", "O", "O", "O", "O", "Ga", "Ga", "Ga", "Ga", "O", "O", "O", "O", "O", "O", "O", "O", "Ga", "Ga", "Ga", "Ga", "O", "O", "O", "O", "Ga", "Ga", "Ga", "Ga", "O", "O", "O", "O", "O", "O", "O", "O", "Ga", "Ga", "Ga", "Ga", "O", "O", "O", "O", "Ga", "Ga", "Ga", "Ga", "O", "O", "O", "O", "O", "O", "O", "O", "Ga", "Ga", "Ga", "O", "O", "O", "O", "Ga", "Ga", "Ga", "Ga", "O", "O", "O", "O", "O", "O", "O", "O", "O", "O", "O", "Co", "Co", "Co", "Co", "Co", "Co", "Co", "Co", "Co", "Co", "Co", "O", "O", "O", "O", "O", "O", "O", "O", "O", "O", "O", "Pd", "Pd", "Pd", "Pd", "Pd", "Pd", "Pd", "Pd", "Pd", "Pd", "Pd", "O", "O", "O", "O", "O", "O", "O", "O", "O", "O", "O", "Co", "Co", "Co", "Co", "Co", "Co", "Co", "Co", "Co", "Co", "Co", "O", "O", "O", "O", "O", "O", "O", "O", "O", "O", "O", "Pd", "Pd", "Pd", "Pd", "Pd", "Pd", "Pd", "Pd", "Pd", "Pd", "Pd"], "cartesian_positions_angstrom": [[-4.019, 4.116, -16.642], [-1.972, 11.346, -16.628], [-4.124, 6.895, -16.601], [1.001, 1.975, -16.575], [-1.798, 8.501, -16.583], [-1.499, 3.064, -16.554], [0.654, 7.43, -16.524], [-4.286, 9.73, -16.516], [3.156, 6.371, -16.51], [-1.659, 5.769, -16.493], [0.82, 4.757, -16.425], [-1.058, 10.028, -15.716], [-3.134, 2.808, -15.677], [-5.743, 6.703, -15.66], [-0.606, 1.706, -15.603], [-3.428, 8.336, -15.606], [-3.322, 5.543, -15.607], [1.735, 3.378, -15.551], [-3.506, 11.198, -15.546], [-0.962, 7.22, -15.528], [-0.794, 4.477, -15.486], [1.588, 6.206, -15.458], [-5.015, 8.175, -14.708], [-7.284, 6.493, -14.699], [-4.947, 5.311, -14.715], [2.373, 7.744, -14.636], [-2.57, 9.78, -14.603], [-0.198, 8.738, -14.584], [-2.649, 6.946, -14.583], [0.123, 3.123, -14.544], [-2.476, 4.177, -14.543], [-0.084, 5.931, -14.378], [2.595, 5.056, -14.317], [-1.411, 9.388, -13.082], [-2.888, 2.945, -13.004], [0.187, 2.85, -12.691], [-4.915, 7.003, -12.656], [2.84, 5.975, -12.517], [-0.15, 6.444, -12.485], [-3.21, 6.79, -12.474], [1.467, 7.27, -12.453], [-1.585, 7.642, -12.457], [-0.214, 1.059, -12.417], [-6.344, 6.081, -12.185], [-4.379, 3.69, -12.068], [-1.44, 3.606, -12.006], [-2.562, 10.428, -11.972], [1.403, 3.969, -11.93], [-3.039, 6.18, -10.702], [-0.103, 6.073, -10.674], [3.0, 5.884, -10.618], [-6.084, 6.18, -10.391], [-2.947, 9.674, -10.218], [1.603, 3.424, -10.178], [0.066, 9.491, -10.176], [-1.479, 3.338, -10.123], [-4.432, 8.58, -10.045], [0.064, 2.364, -9.903], [-1.496, 8.561, -9.906], [1.558, 8.437, -9.906], [1.481, 6.508, -9.584], [-1.552, 6.607, -9.541], [-4.511, 6.633, -9.492], [-0.035, 0.468, -9.424], [-1.541, 4.661, -8.826], [-4.502, 4.664, -8.832], [1.493, 4.66, -8.783], [-3.027, 10.813, -8.751], [-0.022, 6.748, -8.15], [-3.028, 6.776, -8.136], [3.035, 6.755, -8.129], [-6.035, 6.769, -8.029], [-0.008, 4.851, -7.428], [-3.038, 4.828, -7.438], [-1.506, 10.996, -7.411], [3.037, 4.852, -7.406], [-4.558, 9.076, -7.11], [-0.011, 2.942, -7.09], [-3.038, 2.92, -7.1], [-1.508, 9.076, -7.092], [-0.002, 8.064, -6.812], [-3.033, 8.1, -6.806], [-1.522, 1.943, -6.793], [-6.077, 8.103, -6.767], [-3.042, 11.35, -6.248], [-4.537, 5.197, -6.263], [1.513, 5.222, -6.258], [-1.525, 5.209, -6.27], [-0.001, 7.616, -5.03], [-1.519, 1.487, -5.022], [-3.04, 7.626, -5.032], [-6.076, 7.626, -5.006], [-3.038, 10.878, -4.484], [-4.557, 4.751, -4.484], [1.519, 4.751, -4.484], [-1.519, 4.751, -4.484], [0.0, 3.757, -4.196], [-4.557, 9.885, -4.196], [-3.038, 3.757, -4.196], [-1.519, 9.885, -4.196], [0.0, 1.848, -3.866], [-4.557, 7.976, -3.866], [1.519, 7.976, -3.866], [-1.519, 7.976, -3.866], [-3.038, 12.213, -3.178], [-4.557, 6.085, -3.178], [1.519, 6.085, -3.178], [-1.519, 6.085, -3.178], [0.0, 8.141, -2.462], [-1.519, 2.013, -2.462], [-3.038, 8.141, -2.462], [-6.076, 8.141, -2.462], [0.0, 6.251, -1.775], [3.038, 6.251, -1.775], [-3.038, 6.251, -1.775], [-6.076, 6.251, -1.775], [0.0, 4.341, -1.445], [3.038, 4.341, -1.445], [-3.038, 4.341, -1.445], [-1.519, 10.469, -1.445], [0.0, 9.476, -1.156], [-1.519, 3.348, -1.156], [-3.038, 9.476, -1.156], [1.519, 3.348, -1.156], [0.0, 0.476, -0.616], [-4.557, 6.604, -0.616], [1.519, 6.604, -0.616], [-1.519, 6.604, -0.616], [0.0, 9.008, 0.616], [-1.519, 2.88, 0.616], [-3.038, 9.008, 0.616], [1.519, 2.88, 0.616], [0.0, 0.008, 1.156], [-4.557, 6.136, 1.156], [1.519, 6.136, 1.156], [-1.519, 6.136, 1.156], [0.0, 5.143, 1.445], [3.038, 5.143, 1.445], [-3.038, 5.143, 1.445], [-6.076, 5.143, 1.445], [0.0, 3.233, 1.775], [-4.557, 9.361, 1.775], [-3.038, 3.233, 1.775], [-1.519, 9.361, 1.775], [0.0, 1.343, 2.462], [-4.557, 7.471, 2.462], [1.519, 7.471, 2.462], [-1.519, 7.471, 2.462], [0.0, 9.527, 3.178], [-1.519, 3.399, 3.178], [-3.038, 9.527, 3.178], [1.519, 3.399, 3.178], [0.0, 7.636, 3.866], [-1.519, 1.509, 3.866], [-3.038, 7.636, 3.866], [-6.076, 7.636, 3.866], [0.0, 5.727, 4.196], [3.038, 5.727, 4.196], [-3.038, 5.727, 4.196], [-6.076, 5.727, 4.196], [-4.557, 4.734, 4.484], [-1.519, 4.734, 4.484], [-3.038, 10.861, 4.484], [1.519, 4.734, 4.484], [0.005, 1.834, 5.041], [-4.563, 8.01, 5.012], [1.519, 8.002, 5.014], [-1.518, 7.995, 5.028], [-4.53, 4.31, 6.275], [-1.52, 4.214, 6.22], [-3.038, 10.394, 6.281], [1.494, 4.258, 6.257], [-4.586, 7.497, 6.759], [-1.485, 7.444, 6.78], [1.532, 7.542, 6.795], [-0.015, 1.384, 6.84], [3.026, 6.476, 6.995], [0.044, 6.48, 7.017], [-3.058, 6.524, 7.036], [-6.08, 6.48, 7.071], [2.983, 4.61, 7.365], [-1.483, 10.718, 7.39], [-0.069, 4.573, 7.436], [-2.954, 4.59, 7.435], [0.068, 2.756, 8.054], [-1.458, 8.841, 8.068], [-3.096, 2.763, 8.045], [-4.562, 8.879, 8.065], [-1.519, 4.953, 8.723], [1.504, 4.68, 8.969], [-2.928, 10.78, 8.983], [-4.553, 4.698, 8.998], [-3.015, 8.919, 9.127], [0.321, 8.998, 9.508], [1.18, 2.888, 9.545], [3.127, 6.95, 9.556], [-6.071, 7.18, 9.616], [0.009, 7.178, 9.644], [-3.022, 7.171, 9.634], [1.577, 6.235, 9.991], [-4.556, 6.253, 10.011], [-1.496, 6.146, 10.099], [-3.047, 12.224, 10.21], [0.987, 3.321, 11.569], [0.696, 9.002, 11.577], [-1.508, 4.628, 11.647], [3.384, 5.093, 11.755], [-1.813, 10.053, 11.736], [-4.092, 5.663, 11.728], [-4.164, 8.388, 11.741], [0.908, 6.139, 11.773], [-1.663, 7.212, 11.778], [-6.622, 6.613, 11.859], [-1.36, 1.698, 11.856], [-3.12, 4.309, 12.649], [-0.639, 3.174, 12.677], [-0.904, 8.735, 12.68], [-5.764, 8.173, 12.713], [-3.396, 9.829, 12.728], [1.741, 4.815, 12.726], [1.587, 7.658, 12.728], [-3.283, 7.08, 12.744], [-5.658, 5.347, 12.786], [-0.758, 5.95, 12.775], [4.013, 6.513, 12.876], [-2.24, 3.015, 13.651], [-4.698, 4.033, 13.663], [2.583, 3.474, 13.685], [0.144, 4.608, 13.672], [-2.497, 8.505, 13.688], [-2.388, 5.726, 13.688], [-0.027, 7.429, 13.692], [0.223, 1.889, 13.728], [-4.9, 6.859, 13.72], [2.384, 6.294, 13.751], [-2.672, 11.25, 13.769], [0.229, 1.872, 15.717], [-4.89, 6.867, 15.706], [-2.393, 5.739, 15.68], [2.426, 6.304, 15.73], [-2.665, 11.299, 15.738], [-4.726, 4.063, 15.674], [-2.242, 2.983, 15.672], [2.582, 3.507, 15.694], [-2.521, 8.525, 15.685], [-0.036, 7.43, 15.683], [0.117, 4.633, 15.679], [0.233, 1.857, 17.722], [-4.891, 6.876, 17.706], [-2.397, 5.753, 17.676], [2.454, 6.321, 17.725], [-2.669, 11.343, 17.731], [-4.742, 4.085, 17.682], [-2.246, 2.961, 17.685], [2.582, 3.542, 17.703], [-2.536, 8.55, 17.685], [-0.038, 7.426, 17.684], [0.101, 4.643, 17.687], [0.977, 3.319, 18.681], [-4.137, 8.333, 18.668], [-1.651, 7.213, 18.643], [-1.37, 1.646, 18.695], [-6.482, 6.662, 18.703], [-4.0, 5.541, 18.658], [-1.511, 4.426, 18.652], [3.326, 4.992, 18.696], [-1.786, 10.001, 18.669], [0.7, 8.882, 18.656], [0.838, 6.101, 18.668], [1.714, 4.774, 19.651], [-3.386, 9.782, 19.645], [-0.906, 8.664, 19.619], [-0.63, 3.111, 19.654], [-5.733, 8.125, 19.666], [-3.253, 6.997, 19.614], [-0.776, 5.884, 19.607], [4.068, 6.449, 19.695], [-5.593, 5.324, 19.658], [-3.116, 4.211, 19.623], [1.573, 7.559, 19.659], [4.065, 6.49, 21.724], [-5.604, 5.351, 21.671], [-3.124, 4.182, 21.626], [1.727, 4.808, 21.649], [-3.37, 9.837, 21.641], [-0.899, 8.672, 21.616], [1.58, 7.556, 21.675], [-5.749, 8.139, 21.674], [-3.278, 6.998, 21.603], [-0.78, 5.89, 21.59], [-0.647, 3.098, 21.664]]}}], "notes_on_the_results": {"notes": ["the search could add or remove atoms at the chemical potentials given, as if from a reservoir, and the interface energy includes what that gained; had the two crystals been their only source, with pure elements left over, the same cells would give 2.79 J/m², or less if those elements reacted in turn", "the valence edge is the highest level on the k-mesh, without spin–orbit coupling, so the gap and the hole barrier may be a little over this method's converged values"]}, "run_times": ["structure search with the learned potential PET-MAD, 3 runs (272 to 291 atoms): 1,109 to 1,818 s each on 16 vCPUs (AMD EPYC).", "r²SCAN relaxation, 2 runs (288 to 291 atoms): 921 to 933 s each on 16 vCPUs (AMD EPYC).", "r²SCAN single point (288 atoms): 1,365 s on 60 vCPUs (AMD EPYC).", "r²SCAN single point (291 atoms): 363 s on 60 vCPUs (AMD EPYC)."]}